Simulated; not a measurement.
{"title": "A matched pair for the selective deposition of Mo: MoO₂Cl₂, with SiMe₃(NMe₂) as the inhibitor, on Mo(110) and on bare Al₂O₃", "precursor": "MoO₂Cl₂ [dichlorodioxomolybdenum]", "inhibitor": "SiMe₃(NMe₂) [(dimethylamino)trimethylsilane]", "co-reactant": "H₂ [hydrogen]", "series": ["Selective deposition: MoO₂Cl₂ [dichlorodioxomolybdenum], after SiMe₃(NMe₂) [(dimethylamino)trimethylsilane], on two surfaces. The first is bare Mo(110), and the second is each member in turn"], "method": "Plane-wave PAW DFT, on periodic slabs. Learned potentials quenched any glass and proposed the poses and paths, and r²SCAN+rVV10 refined the lowest, so it gives the structures, bond lengths and charges. The other functionals' energies are single points on those structures, with hybrids only where the slab has a gap. A lower pose or path may exist, and only a few sorts of first reaction were searched. On a layer those were up to three sorts at what is left of the surface, and one attack on the inhibitor.", "known_errors": "Such calculations failed our test of whether they predict a measured selectivity. A kinetic rule, which we fixed beforehand, turned their energies into a call of growth on one surface, on the other, or with no selectivity. It was right for 22 of 50 published cases (44%), where always saying “no selectivity” is right for 25. Of the 25 selective cases it got 6 and had 3 backwards, and it called 9 of the other 25 selective. Where all the functionals agreed it was right for 19 of 38. On 24 further cases it got 11, as does that same guess. This tests the slabs, the energies and that rule together, and says nothing of any one energy's accuracy. The simpler comparisons of rates that are given here weren't tested themselves, and neither they nor the methods' agreement should be read as a forecast of whether or where a film grows. Each surface is one small, ideal patch, which is taken to stay as it is. A rate is that of the most reactive site that was found, however scarce, so a face with few such sites can seem as reactive as one with many. Steps, grain boundaries, dirt, later reactions, the precursor's decomposition in the gas and the growth of nuclei are left out, so a ratio of first steps' rates isn't a film's selectivity. This method's transition states missed our check against measurements: r²SCAN+rVV10 put 18 of 19, mostly of small molecules on silicon and metals, lower against the gas than experiments do, and was off by 0.38 eV on average (76% of their mean size, or 3.7 decades in a rate at 250 °C), and rev-vdW-DF2 by 0.30 eV (59%). A second check judged r²SCAN+rVV10's mean errors by pass marks that we fixed beforehand. Its measurements are mostly of small molecules, and its desorptions mostly of weakly bound ones, near 200 K. The 55 free-energy barriers to desorption from metals were 22% off, mostly too high, which passes, but is no better than guessing one value for all (rev-vdW-DF2 was 30% off, mostly too low, and misses). Without Au and Ag r²SCAN+rVV10's error is 32%, which would miss. The 31 on bare oxides and graphite were 18% off, which passes (rev-vdW-DF2 was 29% off, and misses). The 20 prefactors of desorption were 1.5 decades off, mostly too high, which only just passes, but is no better than guessing one value for all. The 16 free-energy barriers to a first reaction on metals were 26% off, mostly too low, which misses (rev-vdW-DF2 was 26% off, mostly too low, and misses). The 14 free-energy barriers to a layer's decomposition on metals were 51% off, mostly too high, which misses, and is no better than guessing one value for all (rev-vdW-DF2 was 50% off, and misses). The worst was four times too high, in a perfect layer that left its fragments no free site, and 3 more layers gave no value. The 10 chances that a precursor reacts at a collision were 4.2 decades off, too high in 8, which misses, and is no better than guessing one value for all (rev-vdW-DF2 was 4.0 decades off, too high in 8, and misses). About half of those references are our estimates from the dose that saturates a face, whereas the calculation is for its best site. The 12 chances that H₂ or CH₄ reacts at a collision with a metal were 1.6 decades off, too high in 12, which passes (rev-vdW-DF2 was 1.0 decades off, too high in 10, and passes). The 43 full layers' densities were 27% off, which misses. On metals the outcome was right for 42 of 43 molecules that react on heating, and 18 of 27 that leave whole, which misses. Another 5 of its slowest cases hadn't ended. No rate was checked for a precursor of Mo, Ru or Hf, on a native oxide, or for any precursor on a layer. ", "definitions": "Energies are electronic ones, in eV, with no zero-point term. A binding energy, a top and a reaction energy count from the surface and the molecule apart, and are negative where they lie lower. A reaction's top is its highest saddle, or what stands in for one, and its products may lie higher still. Its barrier is that top above the whole molecule's bound state, as it's given. No barrier was searched between that state and the gas or a path's start, so the desorption barrier is taken as the binding's size. A reaction's values are those of the site where its path was followed, and its product may lie lower at another. A table of the fastest reaction's rates takes each method's own fastest at each temperature. But on a layer each reaction's way in from the gas was followed too, and gives the top where it's the harder step. A layer's loss counts from the intact layer, with any co-reactant apart. It's that of one of the better-held molecules, so a weaker one may go sooner, and the last ones later. A method that has no value for it is given r²SCAN+rVV10's in the fates. Those and the uptakes are a freshly dosed layer's, before any co-reactant. A star marks what is bound to the surface, and ·H a molecule or ligand that has taken up a hydrogen.", "rates": {"about": "Rates are by transition-state theory, from each named method's energies on r²SCAN+rVV10's structures, with a value for each temperature. The spread is the range of the methods' logarithms. rev-vdW-DF2 and optB88-vdW are close kin, so their agreement shows little. Gases are ideal, with their translation, rigid rotation, symmetry number and spin. Calculated vibrations are r²SCAN+rVV10's harmonic ones, of the whole molecule and of the surface's light atoms that it engages. A small imaginary one counts as real, and any under 50 cm⁻¹ is raised to that. Vibrations from the clean face are r²SCAN+rVV10's harmonic ones for the same sort of state without the inhibitor, so they leave out any entropy that crowding takes. Estimated vibrations come from a rule of ours, which turns a gas's rigid motions into soft vibrations and is fitted to calculated ones, so their prefactors are only typical ones. On 919 calculated states, most of them outside that fit, it misses the free energy's thermal part by 12% on average (about 13-fold in a rate at 280 °C), and by far more with bulky ligands, so it's shifted to match a like calculated state where there is one. Every site is taken to cover 0.2 nm², to match the calculated one, to ignore its neighbours and to trap each molecule that strikes it while it's empty. Desorption follows from that by detailed balance. “At once” marks a constant over kT/h, about 10¹³ s⁻¹, where this theory fails and no spread is given. A reaction's rate is how fast an unreacted site is converted for good, if that were its only reaction. A product can fall back until its by-product leaves, or until a further step uses it up, which is assumed to take a second. Only the time that a site spends unreacted is counted, so a rate can exceed that step's. A reaction with no barrier, whose product lies below the bound molecule, is taken straight from the gas, with no wait as that molecule, so its rate is an upper limit. A layer's group that leaves as a molecule counts as lost only once it's in the gas. An H atom that splits off an arriving molecule on a metal is assumed not to return. The rate includes the wait for a molecule, so it can't exceed the collisions, and methods that all reach that limit may still differ on the barrier. Tunnelling, other conformers and a weakly bound molecule's free gliding are left out, so the spread isn't the whole error. These are single steps on an ideal face, and not rates of growth.", "celsius": [250, 400, 550], "pressures_Pa": {"precursor": 10, "inhibitor": 100, "co-reactant": 100}}, "surfaces": {"Mo(110)": {"is": "bare Mo(110)", "work_function_eV": {"r²SCAN+rVV10": 4.74}}, "bare Al₂O₃": {"is": "bare amorphous Al₂O₃", "note": "This is one patch of 1.1 nm² of one glass, whose sites differ from each other and from other patches'.", "slab's_band_edges_from_the_vacuum_eV": {"r²SCAN+rVV10": {"highest_filled": -7.2, "lowest_empty": -2.87}, "HSE06-D3(BJ)": {"highest_filled": -8.03, "lowest_empty": -2.64}}}}, "precursor_on_the_clean_surfaces": {"Mo(110)": {"cell": "1.12 nm², 64 atoms before the gas, 3×3 k-points and 540 eV", "doubts": ["Some of these results are doubtful; see the notes after them."], "whole_molecule": {"held_by": "4 bonds between its Mo and the face's Mo, 4 bonds between its O and the face's Mo and 5 bonds between its Cl and the face's Mo", "shortest_distances_Å": {"its Mo to the face's Mo": 2.39, "its O to the face's Mo": 1.91, "its Cl to the face's Mo": 2.51}, "its_most_stretched_bond": "Mo–Cl, by 27%", "bader_charge_of_the_bound_molecule_e": -2.42, "binding_energy_eV": {"r²SCAN+rVV10": -5.06, "rev-vdW-DF2": -4.54, "optB88-vdW": -4.52, "spread": "0.54 eV (11%)"}, "vibrations": "calculated", "desorption": {"log10_prefactor_per_second_at_400_C": 17.6, "log10_rate_constant_per_second": {"r²SCAN+rVV10": [-30.1, -19.5, -12.7], "rev-vdW-DF2": [-25.1, -15.5, -9.5], "optB88-vdW": [-24.9, -15.4, -9.4], "spread": [5.2, 4.1, 3.3]}}}, "fastest_reaction_by_r²SCAN+rVV10_at_400_C": {"equation": "MoO₂Cl₂ → MoO₂Cl* + Cl*", "doubts": ["Some of these results are doubtful; see the notes after them."], "sort": "scission of its Mo–Cl bond", "bader_charge_of_the_gas's_atoms_at_its_end_e": -2.71, "reaction_energy_eV": {"r²SCAN+rVV10": -5.98, "rev-vdW-DF2": -5.35, "optB88-vdW": -5.3, "spread": "0.68 eV (11%)"}, "vibrations": "calculated", "notes_on_the_results": {"doubts": ["No barrier was found on the path to its product, so its rate is an upper limit.", "Its reaction energy is that of a lower form of the product, to which no way was calculated."]}}, "log10_rate_of_the_fastest_reaction_per_site_per_second": {"r²SCAN+rVV10": [4.2, 4.2, 4.1], "rev-vdW-DF2": [4.2, 4.2, 4.1], "optB88-vdW": [4.2, 4.2, 4.1], "spread": [0.0, 0.0, 0.0]}, "other_reactions": [{"equation": "MoO₂Cl₂ → MoOCl* + O* + Cl*, in which further bonds part too", "doubts": ["Some of these results are doubtful; see the notes after them."], "r²SCAN+rVV10": {"top_eV": -5.16, "reaction_energy_eV": -6.15}, "notes_on_the_results": {"doubts": ["Another proposed path, which might be lower, came to nothing in DFT.", "One of its bonds parts where no saddle was located, so its saddle is that of another stage.", "Bonds other than its own changed too, and the energies include that."]}}], "notes_on_the_results": {"doubts": ["The bound molecule has a bond far longer than in the gas (Mo–Cl, by 27%), so it's only loosely called whole.", "The single point of the bound molecule has a force of 0.18 eV/Å, where the run that made its structure had 0.02. That run had no spin, and the single point has moments."]}}, "bare Al₂O₃": "It isn't given here."}, "inhibitor_on_the_clean_surfaces": {"Mo(110)": {"cell": "1.12 nm², 64 atoms before the gas, 3×3 k-points and 510 eV", "whole_molecule": {"held_by": "1 bond between its N and the face's Mo", "shortest_distances_Å": {"its N to the face's Mo": 2.45}, "its_most_stretched_bond": "Si–N, by 5%", "bader_charge_of_the_bound_molecule_e": -0.12, "binding_energy_eV": {"r²SCAN+rVV10": -1.33, "rev-vdW-DF2": -1.1, "optB88-vdW": -1.15, "spread": "0.23 eV (17%)"}, "vibrations": "calculated", "desorption": {"log10_prefactor_per_second_at_400_C": 18.3, "log10_rate_constant_per_second": {"r²SCAN+rVV10": [6.1, 8.9, 10.6], "rev-vdW-DF2": [8.4, 10.6, 12.0], "optB88-vdW": [7.9, 10.3, 11.7], "spread": [2.3, 1.7, 1.4]}}}, "fastest_reaction_by_r²SCAN+rVV10_at_400_C": {"equation": "SiMe₃(NMe₂) → C₅H₁₄NSi* + H*, by C–H scission", "doubts": ["Some of these results are doubtful; see the notes after them."], "sort": "scission of one of its C–H bonds", "lengths_at_its_top_Å": {"C–H, parting": 1.43}, "bader_charge_of_the_gas's_atoms_at_its_end_e": -1.11, "barrier_eV": {"r²SCAN+rVV10": 0.41, "rev-vdW-DF2": 0.4, "optB88-vdW": 0.48, "spread": "0.08 eV (20%)"}, "top_eV": {"r²SCAN+rVV10": -0.92, "rev-vdW-DF2": -0.7, "optB88-vdW": -0.67, "spread": "0.25 eV (27%)"}, "reaction_energy_eV": {"r²SCAN+rVV10": -2.35, "rev-vdW-DF2": -2.03, "optB88-vdW": -1.97, "spread": "0.38 eV (16%)"}, "vibrations": "calculated", "log10_prefactor_per_second_at_400_C": 12.0, "notes_on_the_results": {"doubts": ["By r²SCAN+rVV10 at 400 °C its H could return within a second, so its rate holds only if that H is carried off.", "Its reaction energy is that of a lower form of the product, to which no way was calculated."]}}, "log10_rate_of_the_fastest_reaction_per_site_per_second": {"r²SCAN+rVV10": [5.3, 5.2, 4.7], "rev-vdW-DF2": [5.3, 4.4, 3.5], "optB88-vdW": [5.2, 4.2, 3.3], "spread": [0.1, 1.0, 1.4]}, "other_reactions": [{"equation": "SiMe₃(NMe₂) → SiC₄H₁₂N* + CH₃*", "doubts": ["Some of these results are doubtful; see the notes after them."], "r²SCAN+rVV10": {"top_eV": -0.85, "reaction_energy_eV": -2.36}, "notes_on_the_results": {"doubts": ["At 400 °C its product mostly falls back.", "Its reaction energy is that of a lower form of the product, to which no way was calculated."]}}, {"equation": "SiMe₃(NMe₂) → SiMe₃* + NMe₂*", "doubts": ["Some of these results are doubtful; see the notes after them."], "r²SCAN+rVV10": {"reaction_energy_eV": -2.42}, "notes_on_the_results": {"doubts": ["No path was found.", "On its path the molecule comes near its periodic image, so the values include that contact."]}}]}, "bare Al₂O₃": {"cell": "1.11 nm², 99 atoms before the gas, 1×1 k-points and 540 eV", "whole_molecule": {"held_by": "1 bond between its N and the face's Al", "shortest_distances_Å": {"its N to the face's Al": 2.01}, "its_most_stretched_bond": "Si–N, by 6%", "bader_charge_of_the_bound_molecule_e": 0.01, "binding_energy_eV": {"r²SCAN+rVV10": -1.95, "rev-vdW-DF2": -1.76, "optB88-vdW": -1.96, "HSE06-D3(BJ)": -1.98, "ωB97M-V": -1.99, "spread": "0.23 eV (12%)"}, "vibrations": "calculated", "desorption": {"log10_prefactor_per_second_at_400_C": 18.9, "log10_rate_constant_per_second": {"r²SCAN+rVV10": [1.8, 5.6, 8.0], "rev-vdW-DF2": [3.5, 7.0, 9.1], "optB88-vdW": [1.6, 5.5, 7.9], "HSE06-D3(BJ)": [1.4, 5.4, 7.8], "ωB97M-V": [1.4, 5.3, 7.8], "spread": [2.1, 1.7, 1.3]}}}, "fastest_reaction_by_r²SCAN+rVV10_at_400_C": {"equation": "SiMe₃(NMe₂) → SiC₄H₁₂N* + CH₃*", "doubts": ["Some of these results are doubtful; see the notes after them."], "sort": "a reaction in which its Si–C bond parts", "lengths_at_its_top_Å": {"Si–C, parting": 1.98, "Si–O, forming": 1.93}, "bader_charge_of_the_gas's_atoms_at_its_end_e": 0.07, "barrier_eV": {"r²SCAN+rVV10": 0.97, "rev-vdW-DF2": 1.01, "optB88-vdW": 1.03, "HSE06-D3(BJ)": 0.93, "ωB97M-V": 0.98, "spread": "0.10 eV (10%)"}, "top_eV": {"r²SCAN+rVV10": -0.98, "rev-vdW-DF2": -0.76, "optB88-vdW": -0.94, "HSE06-D3(BJ)": -1.05, "ωB97M-V": -1.01, "spread": "0.29 eV (30%)"}, "reaction_energy_eV": {"r²SCAN+rVV10": -2.55, "rev-vdW-DF2": -2.3, "optB88-vdW": -2.54, "HSE06-D3(BJ)": -2.64, "ωB97M-V": -2.65, "spread": "0.35 eV (14%)"}, "vibrations": "calculated", "log10_prefactor_per_second_at_400_C": 11.7, "notes_on_the_results": {"doubts": ["By r²SCAN+rVV10 at 400 °C its product mostly falls back, so its rate rests on the assumed further step, and would be higher if that is quicker."]}}, "log10_rate_of_the_fastest_reaction_per_site_per_second": {"r²SCAN+rVV10": [3.6, 3.2, 0.2], "rev-vdW-DF2": [3.4, 1.5, -1.3], "optB88-vdW": [3.8, 3.0, 0.1], "HSE06-D3(BJ)": [4.5, 3.8, 0.7], "ωB97M-V": [3.8, 3.7, 0.8], "spread": [1.1, 2.3, 2.1]}, "other_reactions": [{"equation": "SiMe₃(NMe₂) → SiMe₃* + NMe₂*", "r²SCAN+rVV10": {"top_eV": -1.53, "reaction_energy_eV": -2.17}, "notes_on_the_results": {"doubts": ["At 400 °C its product mostly falls back."]}}]}}, "inhibitor_layers": {"Mo(110)": {"form": "a layer of SiC₅H₁₄N from SiMe₃(NMe₂), held by C–Mo and N–Mo bonds (SiMe₃(NMe₂) → SiC₅H₁₄N* + ½ H₂)", "molecules_in_the_cell": 3, "molecules_per_nm2": 2.0, "height_Å": 5.5, "bonds_to_the_face": {"C–Mo": {"for_each_molecule": 2.3, "mean_Å": 2.36}, "N–Mo": {"for_each_molecule": 1.0, "mean_Å": 2.44}}, "share_of_the_face_hidden_from_above": 0.82, "widest_opening_from_above_Å": 1.9, "widest_opening_with_one_missing_Å": 7.2, "energy_of_adding_the_first_eV": {"r²SCAN+rVV10": -1.64, "rev-vdW-DF2": -1.46, "optB88-vdW": -1.42, "spread": "0.22 eV (13%)"}, "loss_by_heat": {"equation": "C₅H₁₄NSi* → CH₂* + C₄H₁₂NSi*", "doubts": ["Only the scission of one of each molecule's Si–C bonds was searched. Its other bonds may part far sooner.", "Some of these results are doubtful; see the notes after them."], "top_eV": {"r²SCAN+rVV10": 0.28, "rev-vdW-DF2": 0.26, "optB88-vdW": 0.36, "spread": "0.10 eV (36%)"}, "reaction_energy_eV": {"r²SCAN+rVV10": -0.34, "rev-vdW-DF2": -0.27, "optB88-vdW": -0.13, "spread": "0.21 eV (62%)"}, "vibrations": "calculated and estimated", "log10_rate_of_crossing_its_top_per_molecule_per_second": {"r²SCAN+rVV10": [10.1, 10.6, 11.0], "rev-vdW-DF2": [10.3, 10.8, 11.1], "optB88-vdW": [9.4, 10.1, 10.5], "spread": [0.9, 0.7, 0.6]}, "notes_on_the_results": {"doubts": ["By r²SCAN+rVV10 at 400 °C its product mostly falls back, so its rate of crossing is an upper limit on its decomposing by this path.", "In C₅H₁₄NSi* → CH₂* + C₄H₁₂NSi* nothing was followed to the gas. Its products lie where the path ended, which may be far above their lowest places. So the molecule may decompose nearly as fast as it crosses that top."]}}, "loss_by_H₂": {"equation": "C₅H₁₄NSi* + H₂ → SiMe₃(NMe₂) + H*", "doubts": ["Some of these results are doubtful; see the notes after them."], "reaction_energy_with_the_by_product_in_the_gas_eV": {"r²SCAN+rVV10": 0.46, "rev-vdW-DF2": 0.46, "optB88-vdW": 0.58, "spread": "0.12 eV (26%)"}, "vibrations": "calculated", "notes_on_the_results": {"doubts": ["Its path passes through a minimum at -1.47 eV in r²SCAN+rVV10, and its rate includes the wait there, with another state's vibrations standing in for that minimum's.", "This is of H₂'s binding. The bound molecule has a bond far longer than in the gas (H–H, by 25%), so it's only loosely called whole.", "The layer is crowded, in that its weakest molecule gains 0.4 eV less than a lone one in r²SCAN+rVV10. Any one molecule's loss can relieve that, so a fast loss may only thin the layer."]}}}, "bare Al₂O₃": {"form": "a layer of SiC₄H₁₂N and CH₃ from SiMe₃(NMe₂), held by Si–O and N–Al bonds (SiMe₃(NMe₂) → SiC₄H₁₂N* + CH₃*)", "doubts": ["Some of these results are doubtful; see the notes after them."], "molecules_in_the_cell": 1, "molecules_per_nm2": 0.9, "height_Å": 4.0, "bonds_to_the_face_of_its_largest_fragment": {"Si–O": {"for_each_molecule": 1.0, "mean_Å": 1.66}, "Si–Al": {"for_each_molecule": 1.0, "mean_Å": 2.61}, "N–Al": {"for_each_molecule": 1.0, "mean_Å": 2.02}}, "share_of_the_face_hidden_from_above": 0.5, "widest_opening_from_above_Å": 5.5, "energy_of_adding_the_first_eV": {"r²SCAN+rVV10": -2.62, "rev-vdW-DF2": -2.39, "optB88-vdW": -2.61, "HSE06-D3(BJ)": -2.73, "ωB97M-V": -2.67, "spread": "0.34 eV (13%)"}, "notes_on_the_results": {"doubts": ["The layer that we call full hides 50% of the face, not counting the face's own groups, and has an opening 5.5 Å wide. One more molecule can be added, and only our criterion on its energy stops the layer there."]}}}, "precursor_on_a_full_layer": {"bare Al₂O₃": {"note": "These take the layer as given, though r²SCAN+rVV10 doesn't show it to stay at 400 or 550 °C.", "cell": "1.11 nm², with 121 atoms in the slab and its layer, 1×1 k-points and a cutoff of 540 eV", "doubts": ["Some of these results are doubtful; see the notes after them."], "whole_molecule": {"held_by": "bonding of its O to the face's Al and bonding of its Mo to the face's O", "shortest_distances_Å": {"its Mo to the face's O": 2.08, "its O to the face's Al": 1.89}, "height_of_its_Mo_above_the_undisturbed_layer's_highest_heavy_atom_Å": -2.1, "bader_charge_of_the_bound_molecule_e": -0.51, "binding_energy_eV": {"r²SCAN+rVV10": -1.77, "rev-vdW-DF2": -1.52, "optB88-vdW": -1.77, "HSE06-D3(BJ)": -1.61, "spread": "0.25 eV (14%)"}, "vibrations": "estimated", "desorption": {"log10_prefactor_per_second_at_400_C": 18.9, "log10_rate_constant_per_second": {"r²SCAN+rVV10": [2.4, 6.1, 8.5], "rev-vdW-DF2": [4.9, 8.0, 10.0], "optB88-vdW": [2.5, 6.2, 8.5], "HSE06-D3(BJ)": [4.0, 7.3, 9.4], "spread": [2.5, 1.9, 1.5]}}}, "fastest_reaction_by_r²SCAN+rVV10_at_400_C": {"equation": "MoO₂Cl₂ → MoO₂Cl* + Cl*", "doubts": ["Some of these results are doubtful; see the notes after them."], "sort": "scission of its Mo–Cl bond", "lengths_at_its_top_Å": {"Mo–Cl, parting": 3.11, "Mo–O, forming": 1.98, "Cl–Al, forming": 2.45}, "barrier_eV": {"r²SCAN+rVV10": 1.28, "rev-vdW-DF2": 1.23, "optB88-vdW": 1.26, "HSE06-D3(BJ)": 1.27, "spread": "0.05 eV (4%)"}, "top_eV": {"r²SCAN+rVV10": -0.49, "rev-vdW-DF2": -0.29, "optB88-vdW": -0.51, "HSE06-D3(BJ)": -0.35, "spread": "0.22 eV (45%)"}, "vibrations": "calculated and estimated", "log10_prefactor_per_second_at_400_C": 13.2, "notes_on_the_results": {"doubts": ["By r²SCAN+rVV10 at 400 °C its product mostly falls back, so its rate rests on the assumed further step, and would be higher if that is quicker.", "Other bonds changed too, or an inhibitor was pushed up, and the energies include that."]}}, "log10_rate_of_the_fastest_reaction_per_site_per_second": {"r²SCAN+rVV10": [-4.6, -5.5, -7.2], "rev-vdW-DF2": [-5.9, -7.9, -9.2], "optB88-vdW": [-5.8, -6.5, -8.0], "HSE06-D3(BJ)": [-4.0, -6.1, -7.7], "spread": [1.9, 2.4, 2.0]}, "other_reactions": [{"equation": "O–[C₄H₁₂NSi]* + MoO₂Cl₂ → O–MoOCl₂(O[C₄H₁₂NSi])*, where the inhibitor's group is in square brackets", "doubts": ["Some of these results are doubtful; see the notes after them."], "r²SCAN+rVV10": {"top_eV": 0.95}, "notes_on_the_results": {"doubts": ["Its saddle wasn't followed down to the reactants and the products."]}}], "notes_on_the_results": {"doubts": ["Other bonds changed too, or an inhibitor was pushed up, and the energies include that."]}}}, "precursor_on_a_layer_with_one_molecule_missing": {"Mo(110)": {"note": "These take the layer as given, though r²SCAN+rVV10 doesn't show it to stay at 250 or 400 or 550 °C.", "cell": "1.54 nm², with 130 atoms in the slab and its layer, 2×2 k-points and a cutoff of 540 eV", "not_searched": ["No further reaction was searched, since in the learned potential the precursor reacts freely with the face itself."], "whole_molecule": {"held_by": "bonding of its Mo to the face's Mo, bonding of its O to the face's Mo and bonding of its Cl to the face's Mo", "shortest_distances_Å": {"its Mo to the face's Mo": 2.47}, "height_of_its_Mo_above_the_undisturbed_layer's_highest_heavy_atom_Å": -2.9, "bader_charge_of_the_bound_molecule_e": -2.63, "binding_energy_eV": {"r²SCAN+rVV10": -5.57, "rev-vdW-DF2": -5.04, "optB88-vdW": -5.07, "spread": "0.53 eV (10%)"}, "vibrations": "estimated", "desorption": {"log10_prefactor_per_second_at_400_C": 18.2, "log10_rate_constant_per_second": {"r²SCAN+rVV10": [-34.4, -22.7, -15.3], "rev-vdW-DF2": [-29.3, -18.7, -12.0], "optB88-vdW": [-29.6, -18.9, -12.2], "spread": [5.1, 4.0, 3.3]}}}, "fastest_reaction_by_r²SCAN+rVV10_at_400_C": {"equation": "MoO₂Cl₂ → MoO₂Cl* + Cl*", "doubts": ["Some of these results are doubtful; see the notes after them."], "sort": "scission of its Mo–Cl bond", "reaction_energy_eV": {"r²SCAN+rVV10": -5.44, "rev-vdW-DF2": -4.91, "optB88-vdW": -4.96, "spread": "0.53 eV (10%)"}, "vibrations": "from the clean face and estimated", "notes_on_the_results": {"doubts": ["No barrier was found on the path to its product. By r²SCAN+rVV10 at 400 °C its product mostly falls back, so its rate rests on the assumed further step, and would be higher if that is quicker, as when its parts move apart on the metal or one of them desorbs.", "That nothing hinders its way from the gas is the learned potential's finding alone."]}}, "log10_rate_of_the_fastest_reaction_per_site_per_second": {"r²SCAN+rVV10": [-1.2, -1.0, -0.8], "rev-vdW-DF2": [-1.2, -0.9, -0.8], "optB88-vdW": [-1.1, -0.8, -0.7], "spread": [0.1, 0.2, 0.1]}}, "bare Al₂O₃": "The cell holds one molecule, so this is the clean surface."}, "comparison": {"about": "These are calculated steps on ideal slabs, and no forecast of whether or where a film grows, even where the methods agree. A rule that we built on such steps called 22 of 50 published cases of selective deposition rightly (44%), where always saying “no selectivity” gets 25. What follows comes from the same states as the rates above. The precursor's uptake is how often an empty site gains it for at least a second. Where the bound molecule stays that long, every collision is assumed to count, less any that a calculated saddle before that state turns back. Otherwise it's the collisions times the chance of its likeliest reaction that leaves its central atom there. It has a range where a product can fall back or carry that atom off, or where the whole molecule, if it ignored its neighbours, would fill most sites but leaves within a second, as the further step that uses that state up takes a second or no time. Where r²SCAN+rVV10 has a by-product leave within that second, its calculated exit is the further step, and gives no range. By our own criterion the inhibitor stays where a lone molecule takes the layer's form within 100 s at 100 Pa, and then can't return to the gas within a second. A form that loses an H to a metal, or an acidic one to a bare metallic nitride's N or a metal's adsorbed O (whose hop to the metal is assumed), stays instead unless it's over 0.2 eV uphill in free energy, with that H adsorbed or gone as H₂ at 0.1 Pa, and always where we lack the H's energy. The layer is then taken to be complete, unless heat removes one of its molecules, or takes one over the top of a scission on a metal (other than a β hydrogen's), within a second, which may only thin it, and the precursor then has no rate. Nor has it where a form that wouldn't last crosses such a top, or loses one of two fragments other than H, sooner than it returns to the gas. Otherwise, where no form stays the surface is taken to be clean, though a few molecules may still break there, and where only another form does, whose layer wasn't calculated, the precursor has no rate. A layer is full by our own cut-off on what a further molecule gains, and a missing molecule's site is as it was before the inhibitor came. Further bonds, cross-links and reactions of a molecule's leftover ligands are left out, and only a few sorts of loss were searched. A form that has given off a by-product is assumed not to return, though on a hydroxylated oxide it might, by taking a neighbouring OH's proton.", "the_inhibitor's_fate": {"Mo(110)": {"note": "These leave out a possible way of decomposing, which wasn't searched.", "r²SCAN+rVV10": ["thins or decomposes", "thins or decomposes", "thins or decomposes"], "rev-vdW-DF2": ["thins or decomposes", "thins or decomposes", "thins or decomposes"], "optB88-vdW": ["thins or decomposes", "thins or decomposes", "thins or decomposes"]}, "bare Al₂O₃": {"note": "These leave out its decomposition, which has no calculated rate.", "r²SCAN+rVV10": ["stays", "doesn't stay", "doesn't stay"], "rev-vdW-DF2": ["stays", "doesn't stay", "doesn't stay"], "optB88-vdW": ["stays", "doesn't stay", "doesn't stay"], "HSE06-D3(BJ)": ["stays", "has no known fate (its layer's energies and a lone molecule's disagree)", "doesn't stay"], "ωB97M-V": ["stays", "doesn't stay", "doesn't stay"]}}}, "run_times": {"about": "Measured hours of all the calculations that this pair draws on, most of which other records share. A card is a GPU.", "programs": ["dft", "dft", "PET-MAD-S 1.6.0", "simple-dftd3 1.7"], "r²SCAN+rVV10": {"core_hours": 1311.37}, "rev-vdW-DF2": {"core_hours": 119.09}, "optB88-vdW": {"core_hours": 108.35}, "HSE06-D3(BJ)": {"core_hours": 18.66, "card_hours": 0.01}, "ωB97M-V": {"core_hours": 38.49, "card_hours": 0.02}, "searches, and other runs": {"core_hours": 388.81, "card_hours": 0.14}}}